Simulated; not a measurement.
{"formula": "CaFe2Al2C", "space_group": "P4/mmm", "property": "altermagnetism and spin splitting", "method": {"name": "r²SCAN", "program": "dft", "known_error": "Its classing of a given order agreed with a second analysis for all 137 antiferromagnets in our tests, so it is as sure as the calculated order and structure."}, "notes": ["In the calculated order, spins are opposed in half of the Fe–Fe pairs at 2.76 Å and in all at 3.90 Å. The real crystal's pattern can be another.", "The remaining notes are on the crystal's structure and ground state.", "r²SCAN puts the magnetic metals Cr, Fe and Co too low in energy beside many of their compounds, so one that has been made can seem unstable, most of all where that element is among its competing phases.", "r²SCAN can give a metal moments that are too large, or that the real one lacks, and can choose the wrong order."], "caution": "The crystal's structure or ground state is in some doubt; see the notes after the results.", "structure": {"cell": {"a": 3.898, "c": 5.741}, "sites": [["Ca", "1a", 0, 0, 0], ["Fe", "2e", 0, 0.5, 0.5], ["Al", "2h", 0.5, 0.5, 0.2329], ["C", "1b", 0, 0, 0.5]], "relaxed_in": "r²SCAN", "starting_structure": "a calculated one from the Alexandria database"}, "values": {"is_altermagnet": false, "largest_spin_moment_within_a_sphere_μB": 1.83, "best_other_order_less_best_altermagnet_meV_per_magnetic_atom": -92}, "ground_state": {"method": "r²SCAN", "program": "dft", "energy_above_hull_meV_per_atom": 215, "magnetic_order": "antiferromagnetic"}, "notes_on_the_results": {"notes": ["It isn't an altermagnet, since a translation takes one spin's atoms to the other's, which makes the two spins' bands the same at every k-point. Of the orders that were searched, the best altermagnet lies 92 meV per Fe higher. That compares the best order of each sort on the structure and k-points of the search's rougher runs, and so leaves out what each gains by relaxing.", "The remaining notes are on the crystal's structure and ground state.", "In its magnetic order, a distortion strains the crystal by up to 1.0%, which is averaged out in the structure that is given."]}}